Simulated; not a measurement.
{"formula": "Ca2Ir12Si7", "space_group": "P-6", "property": "electric field gradients and quadrupole couplings", "method": {"name": "r²SCAN", "program": "dft", "known_error": "These runs use's own PAW data, which differ from the ground state's."}, "notes": ["The gradients are for atoms at rest. Vzz is the tensor's principal value of largest size. A coupling is the size of eQVzz/h, for the isotope's tabulated quadrupole moment Q (Stone, IAEA, INDC(NDS)-0833, 2021). A site's number counts its element's sites in the structure's order.", "Spin–orbit coupling is left out, which can move the gradients at and beside Ir. In our tests it moved some heavy elements' by next to nothing, and Bi's in Bi₂Se₃ by over half."], "values": {"sites": {"Ca1": {"Vzz_1e21_V_per_m2": 0.06, "asymmetry": 0.0, "isotope": "43Ca", "quadrupole_coupling_size_MHz": 0.06, "highest_NQR_line_MHz": 0.013}, "Ca2": {"Vzz_1e21_V_per_m2": -1.12, "asymmetry": 0.0, "isotope": "43Ca", "quadrupole_coupling_size_MHz": 1.11, "highest_NQR_line_MHz": 0.237}, "Ir1": {"Vzz_1e21_V_per_m2": -17.0, "asymmetry": 0.08, "Vzz_axis": "at right angles to c (towards a neighbouring Si)", "isotope": "191Ir", "quadrupole_coupling_size_MHz": 335, "highest_NQR_line_MHz": 168}, "Ir2": {"Vzz_1e21_V_per_m2": -3.43, "asymmetry": 0.07, "Vzz_axis": "at right angles to c (towards a neighbouring Si)", "isotope": "191Ir", "quadrupole_coupling_size_MHz": 67.7, "highest_NQR_line_MHz": 33.9}, "Ir3": {"Vzz_1e21_V_per_m2": -11.7, "asymmetry": 0.8, "Vzz_axis": "at right angles to c", "isotope": "191Ir", "quadrupole_coupling_size_MHz": 230, "highest_NQR_line_MHz": 127}, "Ir4": {"Vzz_1e21_V_per_m2": 15.0, "asymmetry": 0.67, "Vzz_axis": "at right angles to c", "isotope": "191Ir", "quadrupole_coupling_size_MHz": 296, "highest_NQR_line_MHz": 159}, "Si1": {"Vzz_1e21_V_per_m2": 4.39, "asymmetry": 0.0}, "Si2": {"Vzz_1e21_V_per_m2": 3.24, "asymmetry": 0.12}, "Si3": {"Vzz_1e21_V_per_m2": -1.99, "asymmetry": 0.09}}}, "structure": {"cell": {"a": 9.624, "c": 3.9}, "sites": [["Ca", "1a", 0, 0, 0], ["Ca", "1d", "1/3", "2/3", 0.5], ["Ir", "3j", 0.1019, 0.395, 0], ["Ir", "3j", 0.3936, 0.2175, 0], ["Ir", "3k", 0.054, 0.7733, 0.5], ["Ir", "3k", 0.5378, 0.1078, 0.5], ["Si", "1e", "2/3", "1/3", 0], ["Si", "3j", 0.0788, 0.6276, 0], ["Si", "3k", 0.263, 0.0445, 0.5]], "relaxed_in": "r²SCAN", "starting_structure": "a calculated one from the Alexandria database"}, "ground_state": {"method": "r²SCAN", "program": "dft", "energy_above_hull_meV_per_atom": 0, "magnetic_order": "none"}, "notes_on_the_results": {"notes": ["By Löwdin's projections in the DFT code, Ir1's d orbitals hold 8.10 electrons, and dxy + dx²−y² − (dxz + dyz)/2 − dz² is −0.01, with z along the axis of Vzz; Ir3's d orbitals hold 8.10 electrons, and dxy + dx²−y² − (dxz + dyz)/2 − dz² is +0.09, with z along the axis of Vzz; Ir4's d orbitals hold 8.07 electrons, and dxy + dx²−y² − (dxz + dyz)/2 − dz² is 0.00, with z along the axis of Vzz. These counts move charge from anions to cations, so they compare only between sites with like neighbours, and to about 0.03 electron. A positive imbalance makes Vzz more positive, but uneven p orbitals, which aren't counted, often outweigh it.", "The gradient at Ir1, Ir2, Ir3 and Ir4 is less sure than the known error says.", "At Ca1, Ca2, Si1, Si2 and Si3, a coarser mesh of k-points may change the gradient by up to a quarter, or by 0.04 × 10²¹ V/m² where it is small."]}, "run_times": {"this_property": ["r²SCAN single point with electric field gradients (21 atoms, 784 k-points): 3.6 min on 4 vCPUs (Intel Xeon).", "r²SCAN single point with electric field gradients on a coarser k-mesh as a check (21 atoms, 325 k-points): 61 s on 4 vCPUs (Intel Xeon).", "r²SCAN single point (21 atoms, 325 k-points): 25 s on 16 vCPUs (AMD EPYC).", "Together these used 25 vCPU-minutes."]}}